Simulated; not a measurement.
{"film": "amorphous In–Ga oxide (In:Ga = 2:1)", "defect": "an oxygen vacancy", "method": "Plane-wave PAW DFT in VASP 6.6.1, with the potentials In_d, Ga_d_GW, Zn, O and H, at 450 eV, in a periodic amorphous cell of about 72 metal atoms, made self-consistent at the one k-point (¼, ¼, ¼). Each run begins with a rough one in PBEsol, which in a charged cell gives a BRMIX warning, as it starts from neutral atoms. Every run is a single point at a structure that r²SCAN relaxed in our DFT code, in a cell that a learned potential had quenched. A defect's structure is a minimum from a search about one site. It needn't be the lowest there, nor its charge the stable one. The cell has one defect for about 100 O, and a uniform background cancels any charge. Its O are matched to the perfect film's by the least movement, which also names any vacant site, and a distance from the defect is from the nearest of that site and its H. r²SCAN and LAK are meta-GGAs, and HSE06 is a screened hybrid. A shift is a core electron's binding energy, as XPS sees it, less its element's mean in the perfect cell. An initial-state shift has no hole, and is that of the depth of r²SCAN's 1s level, for the metals too. A shift with the hole comes from the cost in total energy of taking an electron from one atom's O 1s, In 3d, Ga 2p or Zn 2p shell and out of the cell, while the valence electrons relax, without spin, and the atoms and the other core electrons are held. That cost less the 1s level's depth is set against its mean over eight O, or two atoms of that metal, drawn at random from the perfect cell, and the difference is added to the initial-state shift. A defect's cell is aligned with the perfect one on the levels of the half of the atoms that lie furthest from the defect. The atoms described are any hydroxyl's O, the nearest metal to any H on metal and, where electrons are trapped, the nearby metal or pair of metals whose spheres gain most s electrons in r²SCAN. Beside an H, those must also match the metals that hold the electrons in our DFT code. If that leaves no O or no metal, the most changed one is added, which is that within 4 Å whose 1s level the defect moves most, up or down. In, Ga and Zn count as bonded to O within 2.65, 2.35 and 2.5 Å, and to H within 2.45, 2.2 and 2.25, and H to O within 1.3.", "film's_making": "The film is modelled by 8 cubic, periodic and stoichiometric cells of 180 atoms, with no surface and no hydrogen of their own. A learned potential cooled each from a melt, at 10 K/ps from 1,900 to 700 K, at no pressure. r²SCAN relaxed the cells to zero pressure, though a cube keeps a shear stress of about 1 GPa, and aged them: it put a vacancy (neutral, and +2) or a proton at each O, or a hydride beside each metal atom, relaxed, undid that and relaxed again, and kept any form that was over 0.04 eV lower with no O–O or metal–metal bond. A wider search can still find lower ones. A sputtered or ALD film isn't made so, and its structure may differ.", "known_errors": "An initial-state shift can have the wrong sign beside a defect: in our first 450 or so defects, r²SCAN's hole added 0.4 to 1.0 eV at a hydroxyl, and took 0.3 to 1.0 eV from a metal with trapped electrons, 0.2 ± 0.1 from a hydride's metal and 0.1 ± 0.2 from an O beside a vacancy. Beside a charged defect that was alone, with no free carriers, the shifts would be roughly 0.2 eV higher for each positive charge and lower for each negative one, which can be 100% of them, and that isn't added. The few drawn atoms leave the zero of the shifts with a hole unsure by about 0.04 eV, or 8% of a shift of 0.5 eV. In five defects' cells, a cutoff of 600 eV or four k-points moved r²SCAN's shifts by at most 0.01 eV, or 2% of their mean size. Between gases, such shifts were within about 5% of those of PySCF with all electrons, though each metal had only two or three gases. No larger cell was tried, and no second code has repeated a film.", "lab_check": "Against hydroxyls' measured O 1s shifts in eight crystalline hydroxides and oxyhydroxides, r²SCAN's were 14% (0.16 eV) off on average, mostly too small, which passes our bar of 25%. LAK's and HSE06's were 12% off. In amorphous InGaZnO₄, ZnGa₂O₄ and ZnAl₂O₄, seven separations of O 1s from a metal's line, less the same in that metal's own oxide, were 92% (0.23 eV) off in r²SCAN, which misses that bar, though the sources themselves scatter by 0.1 to 0.3 eV. The shifts of metal–metal bonds in GaSe and InSe had the right sign and were 33% too small, but are too few for a test. No shift at a vacancy or a hydride was checked.", "series": "XPS shifts: oxygen vacancies in amorphous In–Ga oxide (In:Ga = 2:1)", "cell": {"name": "cell 6, site 120", "atoms_with_no_defect": "In48 Ga24 O108", "side_Å": 13.28, "film's_density_g/cm³": 6.44}, "charge": "0", "metals_about_the_vacant_site_in_the_perfect_film": "In2Ga", "atoms_within_4_Å_of_the_defect_or_described_below,_by_their_numbers_in_this_cell,_xyz_in_Å": "the vacant site: 0.00 0.00 0.00; In 27: -0.12 1.91 0.02; In 26: 0.75 -0.77 1.75; Ga 71: -2.04 -0.72 -0.21; O 165: -1.16 -1.77 1.17; O 164: -2.23 1.15 -0.69; O 118: -0.03 0.79 2.92; O 97: -1.88 -1.81 -1.72; O 114: 1.67 2.43 1.08; O 119: 2.94 -0.36 1.22; O 140: -0.93 0.63 -3.28; O 88: 0.38 3.10 -1.57; In 23: 3.24 1.46 0.20; In 42: -0.43 -1.35 -3.30; O 80: -1.23 3.16 1.35; O 117: -3.55 -0.66 0.86; O 126: 1.17 -2.86 2.32; In 4: -1.80 1.83 2.89; O 176: 3.07 1.39 -1.92", "about_this_form": ["In r²SCAN this form's highest filled level lies over the conduction edge or within 0.3 eV of it, so in a larger cell the band may take its electrons."], "atoms": [{"line": "O 1s of atom 165", "is": "the most changed O within 4 Å", "neighbours_(and_how_many_O_each_metal_has)": "Ga at 1.95 Å (4 O), In at 2.23 Å (6 O), In at 2.24 Å (5 O), In at 2.35 Å (6 O)", "from_the_defect_Å": 2.42, "in_the_perfect_film": "Ga at 2.08 Å (5 O), In at 2.14 Å (6 O), In at 2.19 Å (6 O), In at 2.22 Å (6 O)", "moved_from_there_Å": 0.26, "initial-state_shift_in_r²SCAN_eV": 0.54, "of_which_the_change_from_the_perfect_film_eV": 0.54, "shift_with_the_hole_eV": {"r²SCAN": 0.12, "LAK": 0.07, "HSE06": 0.08}}, {"line": "In 3d of atom 27", "is": "a metal with a share of the trapped electrons", "neighbours": "O at 2.05, 2.13, 2.14 and 2.35 Å; nearest metal Ga at 3.27 Å", "from_the_defect_Å": 1.92, "in_the_perfect_film": "O at 2.02, 2.10, 2.11, 2.14 and 2.28 Å; nearest metal Ga at 3.16 Å", "moved_from_there_Å": 0.23, "s_electrons_gained_in_r²SCAN": 0.09, "initial-state_shift_in_r²SCAN_eV": 0.01, "of_which_the_change_from_the_perfect_film_eV": 0.41, "shift_with_the_hole_eV": {"r²SCAN": -0.84, "LAK": -0.88, "HSE06": -0.94}}, {"line": "In 3d of atom 26", "is": "a metal with a share of the trapped electrons", "neighbours": "O at 2.10, 2.21, 2.24, 2.29 and 2.37 Å; nearest metal Ga at 3.10 Å", "from_the_defect_Å": 2.06, "in_the_perfect_film": "O at 2.10, 2.15, 2.19, 2.22, 2.28 and 2.33 Å; nearest metal Ga at 3.07 Å", "moved_from_there_Å": 0.12, "s_electrons_gained_in_r²SCAN": 0.07, "initial-state_shift_in_r²SCAN_eV": 0.58, "of_which_the_change_from_the_perfect_film_eV": 0.39, "shift_with_the_hole_eV": {"r²SCAN": -0.2, "LAK": -0.21, "HSE06": -0.28}}], "other_atoms_within_4_Å": {"columns": "the atom (and its neighbours), its distance from the defect in Å, its initial-state shift in r²SCAN, and the change in that from the perfect film, in eV", "rows": ["Ga 71 (4 O, was 5 O) 2.18 0.58 0.44", "O 164 (In3Ga) 2.60 0.51 0.51", "O 118 (In3) 3.03 -0.03 0.06", "O 97 (InGa2) 3.13 0.57 0.14", "O 114 (In3) 3.14 -0.28 0.00", "O 119 (In3Ga) 3.20 0.72 0.13", "O 140 (In3) 3.47 -0.24 0.10", "O 88 (In3) 3.49 -0.66 -0.01", "In 23 (5 O) 3.55 0.00 0.02", "In 42 (5 O) 3.59 0.09 0.05", "O 80 (In2Ga) 3.65 -0.18 -0.08", "O 117 (In2Ga) 3.71 -0.06 0.01", "O 126 (In4) 3.86 0.21 0.05", "In 4 (5 O) 3.86 -0.38 -0.01", "O 176 (In2Ga) 3.87 0.36 0.01"]}, "initial-state_shifts_in_r²SCAN_of_the_cell's_107_O": {"mean_change_from_the_perfect_film_of_the_12_within_4_Å_eV": 0.12, "greatest_eV": {"here": 0.8, "at_the_same_sites_in_the_perfect_film": 0.8}, "number_over_+0.8_eV": {"here": 0, "at_the_same_sites_in_the_perfect_film": 0}}, "mean_seconds_for_one_hole_on_16_vCPUs,_with_the_last_two_starting_from_r²SCAN's_orbitals": {"the start in PBEsol": 293, "r²SCAN": 522, "LAK": 908, "HSE06": 2746}, "run_times": ["r²SCAN ground state, with core levels and field gradients, in VASP, 2 runs (179 to 180 atoms): 430 to 545 s each on 16 vCPUs (AMD EPYC, Intel Xeon).", "single points with a core hole in r²SCAN, then LAK, then HSE06, in VASP, 3 runs (179 atoms): 3,104 to 5,566 s each on 16 vCPUs (AMD EPYC, Intel Xeon).", "LAK ground state, with core levels and field gradients, in VASP (179 atoms): 797 s on 16 vCPUs (Intel Xeon).", "HSE06 ground state, with core levels and field gradients, in VASP (179 atoms): 2,851 s on 16 vCPUs (Intel Xeon)."]}